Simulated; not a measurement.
{"material": "amorphous La₂Si₂O₇", "defect": "interstitial F", "method": "These results are calculated by density functional theory, in the hybrid HSE06 unless a key names another functional. The film is modelled by 6 periodic cells, with no surface, which were chosen from 8 for a low energy, a wide gap and few dangling bonds. First the learned potential PET-MAD-S 1.6 quenched them from the melt at about 70 K/ps, with springs to keep hot anions from pairing. r²SCAN then aged each by keeping whichever of over 100 local disturbances lowered it, and r²SCAN+rVV10 relaxed it to zero stress. Plain r²SCAN then relaxed its atoms once more. Each site is a random hollow of a cell. The film only relaxes about the defect, and isn't melted or annealed with it, so an impurity that was there during growth may be bonded otherwise. The search can move the defect by a bond or more, and to another place at each charge. Our plane-wave PAW DFT code relaxed each charge at fixed volume and spin, first in r²SCAN (500 eV) from distorted starts and from the neighbouring charges' structures, and then in HSE06 (450 eV) from the best of those, at Γ. Spin–orbit coupling and zero-point motion are left out. Charged cells have Kumagai and Oba's correction, and vertical levels that of Gake et al., both in our own code, with the film's dielectric constants from perturbation theory in r²SCAN, at Γ in one to three of its cells.", "known_error": "In our tests, mostly on vacancies, H and main-group guests in oxides and nitrides, a site's thermodynamic level in HSE06 moved by 0.05 eV in VASP at the same structures (root mean square), by 0.2 in a cell four times as large, and by 0.2 with 60% more starts, which moved a mean of six sites by 0.1. Most hardly moved, and a few by 1 eV or more. Those starts moved HSE06's vertical levels by 0.4 eV, and formation energies in both HSE06 and r²SCAN by 0.2, apart from two sites in Si₃N₄. Where we compared them, HSE06's gaps of such cells lay from about 1.5 eV under measured ones (SiO₂ and AlN) to about 1 over (Nb₂O₅), so whether a level near an edge is in a real film's gap isn't settled.", "check_against_measurements": "In HSE06, eleven vertical levels in amorphous oxides were 0.9 eV from measured absorption, photoemission and detrapping energies (root mean square), which misses our bar of 0.6, though an absorption also has the attraction that these leave out. The error in a change was 1.2 eV, against 2.1 for predicting none. HSE06's thermodynamic levels in two silicate glasses failed against redox potentials in melts: under 80% of pairs were in order, and changes were worse than predicting none. A melt compensates each charge and these cells don't, and the errors follow the defect's charge, by about 1 eV for each unit.", "definitions": "A level is the Fermi level at which two relaxed charges are equal in energy, whatever barrier lies between them. A vertical level keeps the atoms of its first charge, and has no attraction between electron and hole. Each method's edges are its own highest filled and lowest empty levels of the same cell with nothing added. They can be tail states, and they and the film's own traps can lie on the miscoordinated atoms that a fast quench leaves. U is the level at which a charge gains an electron less that at which it loses one. It is given only at sites where every carrier is on or beside the defect, so its mean needn't be the difference of the mean levels. A carrier counts as spread if under about half of it lies in a sphere of 15 atoms' volume. So small a cell can't hold a shallow, hydrogen-like state. A state with no unpaired electron is spin-restricted. Each method has its own state of each charge, which is the lowest that it found, except that one with a spread carrier has to be 0.7 eV lower to count, and one with a carrier trapped elsewhere 0.5 eV. Charges that weren't tried can be lower, as the film itself can trap further carriers. A bond is any contact within 0.45 Å of the covalent radii's sum that no third atom bridges at over 80°. Formation energies have the Fermi level at the method's own valence edge, and exchange atoms with F₂ molecules. They leave out what the glass itself gained, where undoing the defect shows a gain. An atom's spin or share is that in its Voronoi cell.", "charges_tried": ["0", "−1"], "site": "6 of 6", "place_angstrom": [0.92, 0.36, 6.78], "the_host_cells_atoms_by_number_of_bonds_in_r2scan": {"La": {"6": 3, "7": 9, "8": 8}, "O": {"2": 5, "3": 45, "4": 20}, "Si": {"4": 20}}, "structure_before_relaxing_made_from_the_r2scan_host": {"lattice_angstrom": [[11.977, -0.311, 0.285], [-0.309, 11.547, -0.32], [0.277, -0.315, 11.584]], "positions_angstrom": {"La1": [6.48, 7.74, 9.42], "La2": [6.66, 2.02, 5.07], "La3": [6.73, 9.96, 1.28], "La4": [5.47, 8.17, 4.59], "La5": [9.79, 0.38, -0.18], "La6": [0.75, 9.2, 0.28], "La7": [9.28, 1.43, 8.03], "La8": [9.36, 7.27, 3.29], "La9": [0.95, -0.21, 9.03], "La10": [10.35, 4.17, 1.32], "La11": [0.18, 10.12, 3.99], "La12": [3.38, 5.8, 7.99], "La13": [4.55, 1.27, 8.06], "La14": [1.19, 6.81, 2.99], "La15": [9.71, 8.81, 7.21], "La16": [10.14, 1.26, 3.69], "La17": [2.3, 3.26, 2.92], "La18": [10.43, 4.46, 5.61], "La19": [10.85, 5.68, 9.47], "La20": [4.13, 1.22, 0.53], "O21": [10.9, 0.72, 9.35], "O22": [4.3, 6.11, 5.93], "O23": [7.11, 6.42, 4.7], "O24": [6.88, 0.84, 7.22], "O25": [5.88, 3.31, 6.88], "O26": [1.76, 9.28, 9.64], "O27": [8.2, 0.31, 10.0], "O28": [4.76, 9.42, 2.6], "O29": [12.27, -0.19, 2.82], "O30": [6.24, 9.87, 10.7], "O31": [9.47, 3.77, 10.65], "O32": [1.03, 2.46, 6.84], "O33": [11.06, 7.54, 11.03], "O34": [10.6, 5.21, 3.43], "O35": [10.61, 9.65, 9.42], "O36": [6.36, 10.16, 8.28], "O37": [7.37, 7.7, 7.06], "O38": [9.0, 10.79, 2.36], "O39": [4.6, 4.47, 3.8], "O40": [3.07, 10.6, 7.9], "O41": [2.05, 1.42, 4.75], "O42": [12.03, 2.73, 4.66], "O43": [4.12, 8.09, 8.87], "O44": [1.0, 4.77, 1.53], "O45": [1.9, 1.77, 1.2], "O46": [6.54, 0.85, 1.4], "O47": [1.96, 8.95, 2.43], "O48": [4.11, 1.54, 3.18], "O49": [1.06, 5.03, 7.97], "O50": [8.48, 10.72, 6.93], "O51": [2.17, 5.01, 4.57], "O52": [11.52, 7.1, 7.72], "O53": [6.55, 3.22, 2.64], "O54": [7.26, 5.24, 10.86], "O55": [7.47, 9.0, 3.43], "O56": [11.27, 1.8, 1.48], "O57": [9.02, 2.71, 5.3], "O58": [3.42, 3.42, 8.47], "O59": [4.2, 3.59, 1.38], "O60": [4.5, 0.99, 5.71], "O61": [8.79, 9.69, -0.13], "O62": [8.8, 2.25, 1.72], "O63": [9.44, 6.7, 5.76], "O64": [9.03, 7.57, 9.39], "O65": [5.59, 0.6, 10.04], "O66": [7.43, 3.43, 8.99], "O67": [1.95, 6.67, 11.94], "O68": [12.51, -0.58, 11.76], "O69": [2.17, 8.09, 7.31], "O70": [0.2, 9.83, 6.65], "O71": [2.98, 1.52, 10.12], "O72": [0.68, 7.87, 5.06], "O73": [5.75, 5.52, 8.5], "O74": [10.85, 3.44, 7.93], "O75": [9.69, 9.52, 4.64], "O76": [3.6, 6.93, 3.56], "O77": [2.86, 10.77, 3.8], "O78": [0.92, 2.81, 9.33], "O79": [5.92, 5.64, 1.75], "O80": [5.99, 10.03, 5.71], "O81": [2.6, 4.29, 10.76], "O82": [3.07, 10.71, 0.98], "O83": [12.04, 4.78, 11.23], "O84": [7.89, 5.05, 6.98], "O85": [8.52, 6.01, 1.39], "O86": [11.41, 8.09, 2.69], "O87": [8.15, 0.09, 4.7], "O88": [11.52, 0.4, 5.7], "O89": [6.63, 7.78, 0.38], "O90": [7.19, 2.75, 11.6], "Si91": [0.62, 1.9, 5.38], "Si92": [2.9, 9.1, 8.48], "Si93": [7.22, 2.29, 1.43], "Si94": [6.64, 4.35, 7.83], "Si95": [7.87, 3.77, 10.53], "Si96": [0.68, 8.25, 6.63], "Si97": [6.78, -0.47, 9.98], "Si98": [7.84, 6.48, 6.12], "Si99": [3.25, 9.93, 2.38], "Si100": [8.46, 10.24, 3.81], "Si101": [5.3, 4.27, 2.32], "Si102": [7.05, 6.28, 0.76], "Si103": [0.5, 1.01, 1.19], "Si104": [1.53, 5.15, 11.66], "Si105": [9.93, 8.52, 10.4], "Si106": [0.46, 3.54, 7.94], "Si107": [3.66, 5.65, 4.53], "Si108": [6.85, 10.77, 6.81], "Si109": [3.55, 0.76, 4.46], "Si110": [2.51, 3.01, 9.75], "F111": [0.92, 0.36, 6.78]}}, "gap_in_hse06_ev": 5.77, "gap_in_r2scan_ev": 4.46, "levels": [{"charges": "0/−1", "above_valence_edge_in_hse06_ev": 0.84, "below_conduction_edge_in_hse06_ev": 4.92, "above_valence_edge_in_r2scan_ev": 0.11, "notes_on_hse06": ["Here the spin changes on the atoms beside the F, and hardly on the F itself."]}], "vertical_levels": [{"from_charge": "0", "to_charge": "−1", "above_valence_edge_in_hse06_ev": 2.62, "below_conduction_edge_in_hse06_ev": 3.14}], "states_in_hse06": [{"charge": "0", "unpaired_electrons": 1, "carriers": "on or beside the defect", "lowest_of_the_charges_tried_at_fermi_levels": "below 0.84 eV", "formation_energy_in_hse06_ev": -1.62, "formation_energy_in_r2scan_ev": -1.89, "bonds_of_the_added_F": "La at 2.31, La at 2.38 Å", "atoms_with_most_spin": [{"atom": "O40", "spin": 0.8, "from_the_added_atom_angstrom": 2.7, "bonds": "Si at 1.65, La at 2.73 Å"}, {"atom": "O26", "spin": 0.17, "from_the_added_atom_angstrom": 3.8, "bonds": "Si at 1.60, La at 2.55, La at 2.58 Å"}], "other_minima": [{"uncorrected_energy_over_this_in_hse06_ev": -0.4, "unpaired_electrons": 1, "carriers": "some trapped elsewhere in the film"}], "unpaired_electrons_tried_in_either_method": [1], "starts": {"HSE06": 2, "r²SCAN": 14}, "largest_force_ev_per_angstrom": 0.02, "relaxed_positions_of_atoms_that_moved_over_0.15_angstrom": {"La9": [0.84, -0.11, 8.97], "O26": [1.92, 9.49, 9.61], "O32": [0.78, 2.99, 6.54], "O40": [3.56, 10.24, 7.97], "O41": [2.18, 1.68, 4.76], "O42": [12.03, 2.67, 4.37], "O43": [4.07, 7.79, 9.04], "O49": [1.03, 5.14, 8.13], "O60": [4.63, 1.01, 5.59], "O74": [10.75, 3.59, 8.08], "O78": [0.94, 2.75, 9.16], "O88": [11.69, 0.45, 5.66], "Si91": [0.67, 2.03, 5.26], "Si92": [2.96, 8.84, 8.59], "Si106": [0.38, 3.68, 7.94], "F111": [2.29, 0.75, 7.39]}}, {"charge": "−1", "unpaired_electrons": 0, "lowest_of_the_charges_tried_at_fermi_levels": "above 0.84 eV", "formation_energy_in_hse06_ev": -0.77, "formation_energy_in_r2scan_ev": -1.78, "correction_included_in_hse06_ev": 0.08, "bonds_of_the_added_F": "La at 2.31, La at 2.41 Å", "unpaired_electrons_tried_in_either_method": [0], "starts": {"HSE06": 1, "r²SCAN": 9}, "largest_force_ev_per_angstrom": 0.04, "relaxed_positions_of_atoms_that_moved_over_0.15_angstrom": {"La13": [4.42, 1.16, 7.96], "La18": [10.59, 4.39, 5.6], "O32": [0.68, 3.07, 6.47], "O40": [3.22, 10.45, 7.98], "O41": [2.18, 1.71, 4.74], "O42": [12.03, 2.65, 4.31], "O43": [4.11, 7.94, 8.95], "O49": [1.02, 5.16, 8.11], "O57": [9.16, 2.64, 5.4], "O60": [4.63, 1.0, 5.56], "O74": [10.74, 3.62, 8.11], "O77": [2.76, 10.9, 3.75], "O78": [0.93, 2.77, 9.14], "O88": [11.68, 0.44, 5.63], "Si91": [0.66, 2.03, 5.24], "Si106": [0.37, 3.71, 7.93], "F111": [2.12, 0.94, 7.3]}}]}